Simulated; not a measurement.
{"formula": "Li3TaS4", "space_group": "P-43m", "property": "relaxed structure and formation energy", "method": {"name": "r²SCAN+rVV10", "program": "dft"}, "notes": ["A learned potential took the relaxation's first steps, and DFT finished it. No distortion of lower symmetry was looked for, except any that an order of spins or orbitals brings, so the crystal may be unstable against one.", "The values with spin–orbit coupling rest on a further run, with no atom moved. All the others leave it out.", "The hull is built from a list of measured and predicted phases of these elements, in the same method. Most of those were relaxed by a learned potential and then loosely by DFT, which in a few left the potential's cell as it was.", "In our tests the cohesive energies of 22 transition metals missed by 0.4 eV per atom on average, and a compound carries its elements' errors in proportion.", "The formation energy is relative to bcc Li, bcc Ta and orthorhombic S₈.", "The gap in r²SCAN+rVV10 is typically 20 to 30% too narrow, by our tests."], "structure": {"cell": {"a": 6}, "sites": [["Li", "3c", 0, 0.5, 0.5], ["Ta", "1b", 0.5, 0.5, 0.5], ["S", "4e", 0.2817, 0.2817, 0.2817]], "relaxed_in": "r²SCAN+rVV10", "before_relaxation": {"source": "a calculated one, made by putting other elements into a structure from the Materials Project or the Crystallography Open Database and relaxing it with the learned potential PET-OMat", "space_group": "P-43m", "cell": {"a": 6.094}, "sites": [["Li", "3c", 0, 0.5, 0.5], ["Ta", "1b", 0.5, 0.5, 0.5], ["S", "4e", 0.2839, 0.2839, 0.2839]]}}, "values": {"formation_energy_eV_per_atom": -1.291, "energy_above_hull_meV_per_atom": 101, "cohesive_energy_eV_per_atom": 4.48, "band_gap_eV": 3.5, "gap_is_direct": false, "least_direct_gap_eV": 3.79, "density_g_per_cm3": 2.54, "volume_Å3_per_atom": 27.0, "magnetic_order": "none", "formation_energy_with_spin_orbit_eV_per_atom": -1.29, "band_gap_with_spin_orbit_eV": 3.49, "least_direct_gap_with_spin_orbit_eV": 3.77, "dimensions_of_bonding": 3, "is_polar": false, "nearest_neighbours_Å": {"Ta–S": 2.27, "Li–S": 2.51}, "neighbours": {"Li": "4 S at 2.51 Å [LiS₄ tetrahedron, angles 95 to 117°]", "Ta": "4 S at 2.27 Å [TaS₄ tetrahedron]", "S": "1 Ta at 2.27 Å and 3 Li at 2.51 Å"}, "shortest_distances_of_other_pairs_Å": {"Li–Ta": 3.0}, "lowest_mixture_of_other_formulas": [{"formula": "LiTaS3", "space_group": "C2/m", "share_of_atoms": 0.625, "formation_energy_eV_per_atom": -1.232, "structure_is_from": "our own calculations"}, {"formula": "Li2S", "space_group": "Fm-3m", "share_of_atoms": 0.375, "formation_energy_eV_per_atom": -1.511, "structure_is_from": "the Materials Project"}], "energy_above_that_mixture_meV_per_atom": 45}, "notes_on_the_results": {"notes": ["Through its 4 S, Li shares edges with 2 Ta, and corners with 8 Li (Li–S–Li 116°). Through its 4 S, Ta shares edges with 6 Li.", "The crystal lies 101 meV per atom above another structure of this formula, one built by analogy with a form of Li₃NbS₄, in space group I-43m. That structure has a formation energy of −1.393 eV per atom and 16.9 Å³ per atom, and is listed with 32 atoms in its primitive cell. On its own mesh of k-points, that structure's gap is 2.0 eV in r²SCAN+rVV10.", "The relaxed crystal is itself among the listed phases, one built by analogy with a form of Li₃VS₄.", "No moments survive from a start with parallel spins.", "The band gap is indirect, from M to X. The least direct gap lies at M."], "on_the_method": {"known_error": "On compounds with a large volume per atom in our tests, it missed measured formation enthalpies by 0.06 eV per atom and volumes by 1.7% on average. Its competing phases and elements may have used any of our builds. Put on one zero, their energies agreed within 0.13 meV per atom in nine of ten, but about one magnetic run in fifty ended in another state."}}, "run_times": {"relaxation_and_ground_state": ["r²SCAN+rVV10 single point, 3 runs (8 atoms): from 3 s (32 k-points) to 12 s (256 k-points) on 4 vCPUs, summing to 25 s.", "r²SCAN+rVV10 relaxation (8 atoms, 54 k-points, 5 steps): 6 s on 4 vCPUs (AMD EPYC).", "r²SCAN+rVV10 single point with band energies, 2 runs (8 atoms, 54 k-points): 9 s (bands at 10 k-points) and 11 s (bands at 19 k-points) on 4 vCPUs (AMD EPYC).", "r²SCAN+rVV10+SOC single point with band energies (8 atoms, 32 k-points, bands at 8 k-points): 8 s on 4 vCPUs (AMD EPYC).", "Together these used 3.9 vCPU-minutes."]}}